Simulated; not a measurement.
{"formula": "Ti3VN4", "space_group": "Pm-3m", "property": "dilute substitutional solute", "of": {"solute": "Al"}, "method": {"name": "r²SCAN supercell, relaxed in a fixed cell and corrected for its strain", "program": "dft", "known_error": "In pure non-magnetic metals, plain r²SCAN missed 22 measured heats of solution by 0.13 eV on average and up to 0.5, 32 changes of volume by 0.6 Å³ and up to 3.8, with transition metals' the worst, and 18 bindings with a vacancy by 0.07 eV and up to 0.2, and all three heats at saturation were 0.3 to 0.7 eV too high; no compound was checked; no magnet was checked in this functional."}, "notes": ["One atom of Al took the place of one of V or Ti or N in an antiferromagnetic supercell of 96 atoms that repeats every 10.3 Å, and the atoms were relaxed in the fixed cell. Each of four unlike sites was calculated.", "No site between the atoms was calculated. Each relaxation kept its starting symmetry, so a lower form with less would have been missed. Zero-point motion and the entropy of vibrations are left out.", "An element's sites are numbered in the order in which the structure lists them.", "The remaining notes are on the crystal's structure and ground state.", "r²SCAN can give a metal moments that are too large, or that the real one lacks, and can choose the wrong order."], "structure": {"cell": {"a": 4.22}, "sites": [["Ti", "3c", 0, 0.5, 0.5], ["V", "1a", 0, 0, 0], ["N", "1b", 0.5, 0.5, 0.5], ["N", "3d", 0.5, 0, 0]], "relaxed_in": "r²SCAN", "starting_structure": "an ordered model of a disordered alloy, made by putting other elements into a structure from the Materials Project or the Crystallography Open Database and relaxing it with the learned potential PET-OMat"}, "values": {"replaces": "V", "heat_of_solution_from_its_element_eV": -1.4, "chemical_potential_of_the_replaced_atom_for_that_heat_from_its_element_eV": -1.68, "heat_of_solution_at_saturation_eV": 0.84, "change_of_volume_Å3_per_solute_atom": -1.2}, "ground_state": {"method": "r²SCAN", "program": "dft", "energy_above_hull_meV_per_atom": 1, "magnetic_order": "antiferromagnetic"}, "notes_on_the_results": {"notes": ["Its heat of solution on V is −1.40 eV, counted from fcc Al (space group Fm-3m), so dissolving it gives off heat. That is for the growth of the host that favours the solute most, with a chemical potential, counted from the element at 0 K, of −1.68 eV for V, in equilibrium with N₂ gas at 1000 K and 1 bar and solid TiN from the Materials Project. It would be −1.31 eV on Ti, 6.96 eV on N2 and 7.03 eV on N1, in the growth that favours each. So those differences aren't site preferences. In a growth in which the host is poorest in V, the Al prefers the site of V to that of Ti by 0.09 eV. In a growth in which the host is poorest in Ti, the Al prefers the site of V to that of Ti by 0.09 eV. In a growth in which the host is poorest in N, the Al prefers the site of V to that of Ti by 0.09 eV. At saturation the heat on V is 0.84 eV, with chemical potentials, counted from the elements at 0 K, of −1.12 eV for Al and −0.57 eV for V, in equilibrium with solid TiN from the Materials Project and solid AlN from the Materials Project. The higher that is, the less dissolves.", "Relaxing moves the nearest atoms: 6 N by 0.07 Å inwards on average. By the cell's stress and the host's bulk modulus, each atom of Al would shrink the crystal by 1.2 Å³, or 13% of a mean atom's volume. The Al itself has next to no moment. The cell has a net moment of 2.50 μB."]}, "run_times": {"this_property": ["Choice of a supercell: 2 s on 16 vCPUs (AMD EPYC).", "r²SCAN single point, 6 runs (spin-polarised): from 32 s (16 atoms, 1,152 k-points) to 11 min (96 atoms, 192 k-points) on 16 vCPUs (AMD EPYC), summing to 29 min.", "r²SCAN single point (96 atoms, 192 k-points, spin-polarised): 10 min on 32 vCPUs (AMD EPYC).", "r²SCAN relaxation in a fixed cell, 8 runs (96 atoms, 3×3×3 k-mesh, spin-polarised): from 1.7 min (4 steps) to 8.6 min (7 steps) on 16 vCPUs (AMD EPYC), summing to 31 min.", "Together these used 21 vCPU-hours.", "Its runs, timed or not, include those on the perfect crystal, but not any shared ones behind its elements' energies and its competing phases."]}}